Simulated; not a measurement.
{"material": "amorphous SiO₂/largely crystalline HfO₂ with an oxide layer of 75% Te and 25% Ga", "family": "dipole layers between amorphous silica and largely crystalline hafnia", "design": {"dopant": "Ga", "codopant": "Te", "share": 75}, "added_cations_1e14_per_cm2": {"Ga": 1.81, "Te": 5.44}, "method": "Learned potentials made this structure. NEP89 quenched the two films, and PET-MAD relaxed them, and then, with every mass set to 25 u, melted the middle of the stack at 5000 K, held it at 3200 K for 4.5 ps, cooled it to 1400 K in 9 ps and then to 100 K, and relaxed it. r²SCAN at 500 eV (PAW, Γ point, dipole correction) then relaxed it for up to 12 steps, towards 0.12 eV/Å. Atoms tagged 0 stayed where the potentials put them, and those tagged 2 moved as one body. The undoped stacks' and crystalline oxides' values were calculated beforehand in the DFT code, with the same PAW files. A threshold shift is the vacuum step of a blank, which is the same stack with a layer of HfO₂, less this stack's.", "check_against_measurements": "This method missed its check: for six elements, differences between mean shifts were 0.32 V off, where 0.25 was allowed and predicting no change gives 0.44. That supports a large change's direction, and not its size. The other quantities are unchecked. No measured shift was compared for Ga. No measured shift was compared for Te.", "limits": "There is no silicon channel, gate metal or fixed charge, and the layer was put at the interface by hand. The potentials have no explicit long-range electrostatics. PET-MAD's energies favour large dipoles more than r²SCAN's do, so it probably exaggerates differences between layers. The slab's free faces can set its gap. The melt's height is fixed by an assumed volume for each oxide, which the added thickness mostly repeats.", "note": "This is one small glass. Its step scatters from glass to glass by 0.6 to 1.2 V, depending on the layer, so only the mean of many is a prediction. A state's shares are as the DFT code divides it among the atoms, and another division would give other shares.", "zero_of_the_shifts": "The blank only adds HfO₂ to HfO₂, which should shift nothing, yet its vacuum step lies 0.26 ± 0.05 V from that of the stack with no layer, for an unknown cause. So the zero of these shifts is unsure by about that much, and those from the blank were mostly more negative than the measured ones.", "threshold_shift_of_all_cells_V": {"mean": -0.64, "standard_error": 0.068, "cells": 127, "mean_from_the_stack_with_no_layer": -0.374}, "r2SCAN": {"vacuum_step_hafnia_less_silica_eV": -0.841, "slab_gap_eV": 2.946, "highest_filled_state_shares": {"Si": 0.0, "O": 0.95, "Hf": 0.05, "Te": 0.0, "Ga": 0.0}, "lowest_empty_state_shares": {"Si": 0.01, "O": 0.43, "Hf": 0.02, "Te": 0.54, "Ga": 0.0}, "threshold_shift_V": -1.464, "largest_force_left_eV_per_angstrom": 0.104, "dopants": {"Ga": {"effective_coordination_number": 4.25, "oxygen_bond_angstrom": 1.872, "share_of_its_oxygens_on_Si": 0.22, "share_of_its_oxygens_on_Hf": 0.67}, "Te": {"effective_coordination_number": 3.21, "oxygen_bond_angstrom": 1.905, "share_of_its_oxygens_on_Si": 0.4, "share_of_its_oxygens_on_Hf": 0.5}}, "Si_O_Si_bridges": 41, "oxygens_on_one_Si": 14, "O_O_bonds": 0}, "structure_from_the_learned_potentials": {"cell_angstrom": [10.5, 10.5, 30.0], "elements": "Si O Si Si Si O O Si O O Si O O O O O Si O Si O O O O Si O Si Si O O O O Si O O O Si Si Si O O O Si Si Si Si O Si O O O O O O Si O O Si O O O O O O O O O Si O O Si O O Hf Hf O O O O Hf O Hf O O O O O O O Hf O O O O Hf Hf O O O Hf Hf O O Hf Hf O O O Hf O O O O O O O Hf Hf O Hf O O O O O O O O Hf O Hf O Hf Hf O O Hf O Hf O Hf O Hf Hf O O Te O O O Te O Ga Te O Te O O O O Te Te O O Ga O O O", "tags": "00010100000110000111010101100011010000111011011010101100001101001110101121222121112211121121222212212221221122112221221111221112121121122122111111111111111111111111111", "positions_angstrom": [[4.517, 4.554, 6.327], [3.075, 4.313, 7.02], [4.161, 9.939, 6.344], [6.02, 8.294, 14.535], [8.043, 7.101, 6.41], [4.124, 0.995, 10.397], [4.951, 3.144, 5.67], [3.866, 0.668, 8.825], [1.1, 3.578, 8.687], [8.564, 9.489, 8.776], [5.426, 1.963, 6.688], [0.168, 8.448, 10.184], [2.044, 4.235, 15.344], [9.339, 2.092, 8.415], [1.422, 2.11, 6.58], [8.844, 5.83, 5.813], [1.598, 0.598, 7.16], [4.447, 8.57, 14.402], [3.729, 2.391, 11.166], [10.041, 3.43, 10.67], [9.036, 8.365, 6.472], [4.283, 5.797, 11.893], [6.899, 2.22, 7.253], [1.056, 3.227, 14.592], [2.257, 0.732, 8.639], [5.31, 4.985, 11.0], [9.546, 0.273, 12.54], [7.51, 6.721, 7.907], [4.508, 1.939, 8.041], [8.569, 0.456, 6.518], [3.057, 8.123, 12.208], [9.043, 8.94, 10.224], [5.689, 4.797, 7.434], [1.813, 8.716, 14.528], [2.621, 10.382, 6.125], [6.006, 6.187, 8.206], [9.541, 4.578, 6.529], [8.461, 1.982, 7.034], [3.155, 10.488, 13.11], [5.775, 5.916, 9.767], [8.825, 10.183, 11.227], [9.264, 9.726, 7.308], [2.905, 6.518, 12.256], [3.081, 8.958, 13.599], [1.624, 3.633, 7.134], [2.143, 2.707, 11.02], [0.676, 2.764, 11.688], [5.227, 0.574, 5.872], [6.614, 4.703, 11.967], [0.638, 4.596, 6.27], [2.597, 6.127, 13.79], [5.017, 7.252, 7.485], [6.461, 7.224, 13.347], [3.346, 1.37, 13.888], [9.304, 4.631, 8.162], [4.519, 5.859, 5.336], [5.155, 7.275, 5.859], [0.322, 10.137, 7.353], [8.439, 1.312, 13.255], [4.002, 2.356, 12.769], [6.736, 7.377, 5.475], [0.697, 3.662, 13.04], [4.384, 8.617, 5.438], [4.37, 9.854, 7.984], [8.44, 7.55, 10.777], [1.843, 6.123, 11.09], [2.803, 5.673, 15.346], [8.979, 3.137, 6.012], [0.227, 1.254, 12.044], [10.008, 3.449, 9.047], [4.668, 3.573, 10.558], [6.8, 9.719, 14.136], [3.62, 2.983, 23.144], [1.905, 6.667, 20.534], [8.863, 1.572, 22.658], [3.622, 1.611, 24.618], [1.873, 4.101, 22.842], [9.391, 7.617, 18.789], [0.121, 2.986, 23.139], [7.41, 0.19, 20.304], [5.496, 1.143, 20.664], [5.334, 7.692, 18.569], [5.368, 1.572, 22.658], [3.618, 6.87, 24.589], [0.128, 2.756, 21.071], [0.149, 7.978, 21.029], [4.027, 10.218, 17.498], [1.875, 9.357, 22.83], [8.744, 4.335, 16.224], [7.686, 5.204, 20.059], [7.12, 4.431, 24.662], [5.252, 4.692, 18.475], [3.617, 4.428, 24.664], [0.124, 8.241, 23.11], [5.368, 5.579, 24.228], [8.869, 4.098, 22.847], [0.163, 5.462, 20.301], [3.626, 9.667, 24.648], [8.873, 0.316, 24.236], [0.113, 9.244, 19.412], [5.368, 4.099, 22.852], [0.122, 4.431, 24.657], [7.123, 8.237, 23.114], [0.275, 6.956, 17.179], [0.12, 6.871, 24.582], [5.366, 6.826, 22.636], [3.663, 2.798, 20.921], [8.943, 6.556, 20.516], [5.378, 9.355, 22.833], [1.873, 6.83, 22.632], [3.509, 0.347, 20.604], [10.243, 5.014, 17.565], [7.118, 1.613, 24.619], [0.125, 9.668, 24.648], [0.122, 1.612, 24.609], [8.927, 1.551, 20.523], [3.624, 8.238, 23.112], [7.118, 6.871, 24.59], [5.657, 6.274, 17.173], [3.342, 8.067, 20.914], [1.624, 2.841, 19.026], [10.39, 6.96, 12.707], [8.864, 6.827, 22.633], [7.127, 9.668, 24.653], [7.46, 5.442, 17.386], [3.536, 2.532, 17.252], [2.818, 5.318, 19.514], [1.872, 5.579, 24.221], [7.094, 2.646, 20.937], [7.118, 2.984, 23.145], [0.012, 0.212, 20.842], [7.065, 3.768, 18.853], [8.87, 5.578, 24.223], [0.172, 9.185, 17.063], [5.33, 9.739, 19.869], [5.375, 0.316, 24.237], [1.876, 1.574, 22.656], [3.621, 3.602, 19.066], [8.873, 9.356, 22.831], [1.876, 0.317, 24.234], [10.161, 3.056, 15.39], [1.736, 1.407, 20.538], [3.405, 9.27, 19.257], [8.551, 0.132, 15.969], [9.402, 0.343, 18.554], [10.452, 6.642, 10.868], [4.474, 1.178, 15.026], [1.711, 10.454, 18.995], [4.349, 5.616, 15.812], [4.878, 1.291, 16.957], [9.892, 7.041, 15.437], [0.155, 8.11, 14.145], [6.864, 8.909, 19.192], [1.663, 7.88, 18.864], [10.245, 0.488, 16.86], [9.896, 9.692, 13.636], [2.041, 6.593, 16.422], [7.369, 8.008, 20.786], [5.485, 2.189, 18.955], [7.755, 5.887, 12.952], [7.336, 0.933, 14.731], [6.423, 7.744, 15.958], [7.74, 4.864, 14.517], [0.133, 3.946, 19.243], [9.036, 2.987, 19.072], [1.906, 1.831, 14.481], [7.594, 2.935, 16.904]]}, "structure_after_r2SCAN": {"cell_angstrom": [10.5, 10.5, 30.0], "elements": "Si O Si Si Si O O Si O O Si O O O O O Si O Si O O O O Si O Si Si O O O O Si O O O Si Si Si O O O Si Si Si Si O Si O O O O O O Si O O Si O O O O O O O O O Si O O Si O O Hf Hf O O O O Hf O Hf O O O O O O O Hf O O O O Hf Hf O O O Hf Hf O O Hf Hf O O O Hf O O O O O O O Hf Hf O Hf O O O O O O O O Hf O Hf O Hf Hf O O Hf O Hf O Hf O Hf Hf O O Te O O O Te O Ga Te O Te O O O O Te Te O O Ga O O O", "tags": "00010100000110000111010101100011010000111011011010101100001101001110101121222121112211121121222212212221221122112221221111221112121121122122111111111111111111111111111", "positions_angstrom": [[4.517, 4.554, 6.327], [3.075, 4.313, 7.02], [4.161, 9.939, 6.344], [5.808, 8.456, 14.513], [8.043, 7.101, 6.41], [4.105, 1.031, 10.4], [4.951, 3.144, 5.67], [3.866, 0.668, 8.825], [1.1, 3.578, 8.687], [8.564, 9.489, 8.776], [5.426, 1.963, 6.688], [0.073, 8.447, 10.261], [1.933, 4.417, 15.346], [9.339, 2.092, 8.415], [1.422, 2.11, 6.58], [8.844, 5.83, 5.813], [1.598, 0.598, 7.16], [4.232, 8.696, 14.383], [3.647, 2.408, 11.182], [9.994, 3.451, 10.661], [9.036, 8.365, 6.472], [4.123, 5.973, 11.764], [6.899, 2.22, 7.253], [0.934, 3.432, 14.578], [2.257, 0.732, 8.639], [5.165, 5.056, 10.999], [9.384, 0.375, 12.583], [7.51, 6.721, 7.907], [4.508, 1.939, 8.041], [8.569, 0.456, 6.518], [2.841, 8.257, 12.188], [8.972, 8.993, 10.261], [5.689, 4.797, 7.434], [1.602, 8.821, 14.518], [2.621, 10.382, 6.125], [6.006, 6.187, 8.206], [9.541, 4.578, 6.529], [8.461, 1.982, 7.034], [2.93, 10.619, 13.135], [5.764, 5.91, 9.761], [8.773, 10.273, 11.219], [9.264, 9.726, 7.308], [2.757, 6.647, 12.245], [2.865, 9.078, 13.591], [1.624, 3.633, 7.134], [2.05, 2.659, 11.033], [0.599, 2.818, 11.721], [5.227, 0.574, 5.872], [6.388, 4.779, 12.067], [0.638, 4.596, 6.27], [2.536, 6.271, 13.794], [5.017, 7.252, 7.485], [6.264, 7.354, 13.364], [3.174, 1.489, 13.922], [9.304, 4.631, 8.162], [4.519, 5.859, 5.336], [5.155, 7.275, 5.859], [0.322, 10.137, 7.353], [8.233, 1.409, 13.219], [3.916, 2.412, 12.789], [6.736, 7.377, 5.475], [0.649, 3.82, 12.995], [4.384, 8.617, 5.438], [4.37, 9.854, 7.984], [8.293, 7.645, 10.819], [1.649, 6.179, 11.152], [2.679, 5.859, 15.37], [8.979, 3.137, 6.012], [0.099, 1.35, 12.17], [10.008, 3.449, 9.047], [4.523, 3.639, 10.57], [6.555, 9.877, 14.042], [3.457, 3.277, 23.184], [1.74, 6.944, 20.581], [8.7, 1.866, 22.699], [3.459, 1.904, 24.658], [1.71, 4.395, 22.882], [9.232, 7.868, 18.829], [-0.042, 3.28, 23.18], [7.228, 0.454, 20.398], [5.316, 1.416, 20.709], [5.222, 7.936, 18.617], [5.206, 1.866, 22.698], [3.455, 7.164, 24.629], [-0.034, 3.039, 21.109], [-0.008, 8.271, 21.06], [3.9, 10.507, 17.577], [1.712, 9.651, 22.87], [8.624, 4.594, 16.247], [7.564, 5.465, 20.065], [6.958, 4.725, 24.703], [5.11, 4.952, 18.513], [3.454, 4.722, 24.704], [-0.039, 8.535, 23.15], [5.206, 5.873, 24.268], [8.706, 4.392, 22.888], [0.011, 5.734, 20.34], [3.463, 9.961, 24.688], [8.71, 0.61, 24.276], [-0.061, 9.51, 19.43], [5.205, 4.392, 22.892], [-0.04, 4.725, 24.697], [6.96, 8.531, 23.154], [0.134, 7.159, 17.25], [-0.043, 7.164, 24.622], [5.203, 7.12, 22.676], [3.544, 3.075, 20.947], [8.787, 6.824, 20.565], [5.215, 9.649, 22.873], [1.71, 7.124, 22.672], [3.335, 0.624, 20.648], [10.108, 5.231, 17.624], [6.955, 1.907, 24.66], [-0.038, 9.962, 24.688], [-0.041, 1.906, 24.649], [8.739, 1.813, 20.589], [3.462, 8.532, 23.152], [6.955, 7.165, 24.631], [5.523, 6.519, 17.211], [3.17, 8.348, 20.941], [1.482, 3.107, 19.081], [10.202, 7.042, 12.791], [8.702, 7.121, 22.673], [6.964, 9.962, 24.694], [7.318, 5.702, 17.391], [3.406, 2.802, 17.274], [2.671, 5.591, 19.573], [1.709, 5.873, 24.261], [6.914, 2.935, 20.96], [6.955, 3.278, 23.185], [-0.173, 0.493, 20.85], [6.921, 4.015, 18.886], [8.707, 5.872, 24.263], [-0.038, 9.43, 17.047], [5.164, 10.003, 19.924], [5.212, 0.61, 24.277], [1.713, 1.868, 22.697], [3.468, 3.878, 19.106], [8.71, 9.65, 22.871], [1.713, 0.61, 24.274], [10.008, 3.341, 15.321], [1.563, 1.667, 20.579], [3.237, 9.549, 19.302], [8.194, 0.289, 15.979], [9.154, 0.553, 18.558], [10.274, 6.676, 10.971], [4.252, 1.276, 15.098], [1.536, 10.703, 19.046], [4.216, 5.819, 15.86], [4.738, 1.559, 16.998], [9.691, 7.162, 15.528], [-0.067, 8.221, 14.214], [6.693, 9.18, 19.249], [1.487, 8.127, 18.876], [9.889, 0.681, 16.836], [9.66, 9.808, 13.718], [1.875, 6.775, 16.422], [7.211, 8.269, 20.821], [5.34, 2.416, 18.962], [7.533, 6.005, 12.98], [7.067, 1.074, 14.648], [6.236, 7.985, 15.957], [7.522, 5.043, 14.557], [-0.028, 4.187, 19.322], [8.887, 3.223, 19.135], [1.754, 2.015, 14.496], [7.514, 3.188, 16.956]]}, "run_times": ["melt and quench of 2 cells with the learned potential PET-MAD, 64 runs (167 atoms): 2,304 to 5,700 s each on 4 vCPUs (AMD EPYC, Intel Xeon).", "r²SCAN relaxation, 128 runs (167 atoms): 124 to 1,288 s each on 16 vCPUs (AMD EPYC, Intel Xeon).", "HSE06 single point, 3 runs (167 atoms): 437 to 602 s each on 16 vCPUs (AMD EPYC)."]}